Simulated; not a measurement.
{"formula": "K3CaPu2O9", "space_group": "Cm", "property": "magnetic ordering temperature, exchange couplings and magnons", "method": {"name": "r²SCAN linear response, with a classical Monte Carlo", "program": "The DFT code and UppASD 6.0.2", "known_error": "Our tests had too few crystals with such spins to give its error."}, "notes": ["The spins are turned slightly, with all the electrons free to relax, and the energy is mapped on E = −Σ J e·e over pairs of unit vectors, so a positive J favours parallel spins.", "The response is on a k-mesh of 135 points, with 162 empty bands and a smearing of 0.05 eV.", "The response leaves out the U with which the crystal was relaxed.", "The Curie–Weiss temperature is much rougher than an ordering temperature, and can have the wrong sign where couplings compete.", "An element's sites are numbered as they come in the structure.", "The remaining notes are on the crystal's structure and ground state.", "With spin–orbit coupling a gap in r²SCAN+U is usually too narrow, so it needn't be nearer the real one than the gap without.", "r²SCAN+U can choose the wrong magnetic order, or give one to a crystal that really has none.", "With a U, an order of the f orbitals can distort a crystal far more than it really does."], "caution": "The crystal's structure or ground state is in some doubt; see the notes after the results.", "values": {"curie_temperature_K": null}, "structure": {"cell": {"a": 10.458, "b": 5.997, "c": 7.39, "beta": 90.16}, "sites": [["K", "2a", 0, 0, 0], ["K", "2a", 0.3318, 0, 0.3155], ["K", "2a", 0.6643, 0, 0.6617], ["Ca", "2a", 0.6653, 0, 0.1574], ["Pu", "2a", 0.3329, 0, 0.825], ["Pu", "2a", 0.998, 0, 0.4947], ["O", "2a", 0.1503, 0, 0.6594], ["O", "2a", 0.492, 0, 0.97], ["O", "2a", 0.8499, 0, 0.3387], ["O", "4b", 0.0778, 0.2314, 0.3466], ["O", "4b", 0.2559, 0.2307, 0.9781], ["O", "4b", 0.4113, 0.2518, 0.6514]], "relaxed_in": "r²SCAN+U (U = 1 eV on Pu)", "starting_structure": "a calculated one from the Alexandria database"}, "ground_state": {"method": "r²SCAN+U", "program": "dft", "energy_above_hull_meV_per_atom": 41, "magnetic_order": "ferrimagnetic"}, "notes_on_the_results": {"notes": ["Because of the f moments of Pu, none of the figures below is given as a value.", "In this calculation it is an insulator. Its spins are Pu2 1.02 and Pu1 2.02 μB, with what they induce around them. Spin–orbit coupling is left out, and the functional describes the f moments of Pu badly, so what follows may be far from the truth.", "The chief couplings in meV, each with the first atom's number of such neighbours and how their spins lie: Pu2–Pu1 −8.8 (2 at 4.24 Å, opposed), −5.5 (1 at 4.26 Å, opposed), −0.18 (3 at 8.53 Å, opposed); Pu1–Pu1 +0.6 (2 at 6.00 Å, parallel).", "All of one atom's couplings add up to: Pu2 +23.5, Pu1 +25.4 meV. In such a sum each counts as positive where it favours this order. The model fades them out between 7 and 14 Å, and each sum is of the faded ones, though the chief couplings are given whole. In the model, parallel spins lie 23 meV per spin above this order, with the structure held.", "In the model this order is stable against every small turn, so no spiral, canting or other order lies lower.", "In a classical Monte Carlo (UppASD) it orders at 45 K, against 95 K in mean field. The Curie–Weiss temperature is −67 K for these classical spins. In a ferrimagnet the Curie–Weiss temperature describes only the susceptibility far above the transition, and says little about the transition itself.", "Magnons, by UppASD's linear spin-wave theory without anisotropy: their band is 46 meV wide, and the stiffness D of ħω = Dq² is 159 meV Å², the geometric mean of three principal values that run from 39 to 380. That is an exchange stiffness A of 0.28 pJ/m.", "With the same couplings, quantum spins that all had one S would have mean-field and Curie–Weiss temperatures (S + 1)/S times as large as these classical ones. But the model's moments differ in size, and if the real spins do too, no such factor holds.", "The remaining notes are on the crystal's structure and ground state.", "The crystal's relaxation began in space group P-3m1 with 15 atoms in the primitive cell, and didn't keep that symmetry.", "The ground state's moments on plutonium are the spins alone, without the orbital moments that spin–orbit coupling brings. The real moments on plutonium, and their order, may be quite different, or they may vanish."]}, "run_times": {"this_property": ["r²SCAN single point (15 atoms, 60 k-points, spin-polarised, light settings): 69 s on 4 vCPUs (Intel Xeon).", "r²SCAN single point with exchange couplings (15 atoms, 135 k-points, spin-polarised): 3.5 min on 16 vCPUs (AMD EPYC).", "UppASD, classical Heisenberg Monte Carlo temperature scan with the model's ground state and spin waves (2 spins and 95 couplings per cell, supercells of some thousands of spins): 19 s on 16 vCPUs (AMD EPYC).", "Together these used 65 vCPU-minutes."]}}